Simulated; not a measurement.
{"formula": "CaAg2O4", "space_group": "I4_1/a", "property": "Seebeck coefficient against doping and temperature", "of": {"carriers": "electrons"}, "method": {"name": "Boltzmann equation at a constant relaxation time, on HSE06's bands with spin–orbit coupling, as our own script fitted them to its levels and r²SCAN's", "program": "The DFT code and BoltzTraP2 26.3.1", "known_error": "In our only tests with gaps over 1 eV in r²SCAN, on three oxides and TiCoSb, whose gaps reach 2.2 eV, it fell short of all 14 measured coefficients, typically by a third."}, "notes": ["BoltzTraP2 interpolated the bands from 97 k-points that symmetry leaves distinct, and misses further points near the edges by about 2 meV.", "Each mass is that of one parabolic band with as many electrons and the same conductivity or Seebeck coefficient.", "The values without an axis are for grains of all orientations side by side.", "While one sign of carrier conducts, the coefficient depends on how the relaxation time changes with energy, and not on its length. The second set of values has scattering in proportion to the density of states, which in doped crystals missed measurements by more, nearly always falling short, and sometimes had the wrong sign.", "The highest power factor is sought among the dopings of 10¹⁷ to 10²¹ per cm³ that give the coefficient the carriers' own sign, and leave the Fermi level within 0.5 eV of the gap.", "Doping only moves the Fermi level in the static crystal's bands, which is crude at 10²¹ per cm³. Phonon drag and polarons are left out, and whether the crystal can be so doped or so heated isn't calculated.", "The remaining notes are on the crystal's structure and ground state.", "In our tests on oxides and fluorides of Cu or Ag that is beyond divalent, the gap in r²SCAN was typically 45 to 65% narrower than HSE06's, which may itself be too wide."], "caution": "Some of these results are doubtful; see the notes after them.", "structure": {"origin_choice": 2, "cell": {"a": 5.939, "c": 10.056}, "sites": [["Ag", "8c", 0, 0, 0], ["Ca", "4b", 0, 0.25, 0.625], ["O", "16f", 0.1488, 0.0456, 0.8233]], "relaxed_in": "r²SCAN", "starting_structure": "a calculated one from the Materials Project"}, "values": {"net_doping_per_cm3": [1e+18, 1e+19, 1e+20, 1e+21], "seebeck_coefficient_microvolt_per_K": {"300 K": [-568, -370, -181, -52], "600 K": [-655, -457, -262, -96], "900 K": [-704, -506, -310, -128]}, "seebeck_coefficient_with_scattering_by_density_of_states_microvolt_per_K": {"300 K": [-520, -323, -142, -26], "600 K": [-604, -407, -214, -52], "900 K": [-651, -453, -257, -77]}, "seebeck_coefficient_by_axis_microvolt_per_K": {"a": {"300 K": [-565, -368, -178, -48], "600 K": [-649, -451, -256, -89], "900 K": [-696, -498, -302, -119]}, "c": {"300 K": [-581, -384, -196, -66], "600 K": [-679, -481, -286, -121], "900 K": [-734, -536, -339, -156]}}, "conductivity_over_relaxation_time_1e18_per_ohm_m_s": {"300 K": [0.017, 0.17, 1.7, 14], "600 K": [0.016, 0.16, 1.6, 14], "900 K": [0.014, 0.14, 1.4, 12]}, "conductivity_over_relaxation_time_by_axis_1e18_per_ohm_m_s": {"a": {"300 K": [0.021, 0.21, 2.1, 17], "600 K": [0.019, 0.19, 1.9, 16], "900 K": [0.017, 0.17, 1.7, 14]}, "c": {"300 K": [0.0079, 0.079, 0.82, 9.2], "600 K": [0.0085, 0.086, 0.87, 9.3], "900 K": [0.0087, 0.088, 0.88, 8.9]}}, "fermi_level_above_the_conduction_band_bottom_eV": {"300 K": [-0.11, -0.05, 0.03, 0.19], "600 K": [-0.27, -0.15, -0.02, 0.17], "900 K": [-0.45, -0.27, -0.09, 0.15]}, "conductivity_mass_in_electron_masses": {"300 K": [1.7, 1.7, 1.7, 2.0], "600 K": [1.8, 1.8, 1.8, 2.1], "900 K": [2.0, 2.0, 2.0, 2.3]}, "seebeck_mass_in_electron_masses": {"300 K": [1.8, 1.8, 1.8, 1.8], "600 K": [1.7, 1.7, 1.7, 1.7], "900 K": [1.7, 1.7, 1.7, 1.6]}, "highest_power_factor_over_relaxation_time_1e10_W_per_m_K2_s": {"300 K": 5.7, "600 K": 14, "900 K": 21}, "doping_at_that_power_factor_per_cm3": {"300 K": 2e+20, "600 K": 4e+20, "900 K": 6e+20}, "seebeck_coefficient_at_that_power_factor_microvolt_per_K": {"300 K": -142, "600 K": -150, "900 K": -164}, "gap_of_these_bands_eV": 2.48}, "ground_state": {"method": "r²SCAN", "program": "dft", "energy_above_hull_meV_per_atom": 0, "magnetic_order": "none"}, "notes_on_the_results": {"notes": ["The bands are r²SCAN's, corrected by a fit to HSE06's own levels at 48 k-points. Near the edges the fit misses a point that is left out of it by about 16 meV, on average.", "The bands have a gap of 2.48 eV, against a gap of 1.33 eV in r²SCAN with spin–orbit coupling.", "Within 0.3 eV of their bottom, the conduction bands have minima at Γ (one valley). Near the valence band's top the fit misses one of HSE06's own levels by 75 meV.", "The remaining notes are on the crystal's structure and ground state.", "Learned potentials relaxed some other structures of this formula and put them higher, and DFT didn't calculate them, so one may still be lower."]}, "run_times": {"this_property": ["r²SCAN+SOC single point with band energies, 5 runs (14 atoms, 4×4×4 k-mesh): from 7 s (bands at 4 k-points) to 26 s (bands at 62 k-points) on 16 vCPUs (AMD EPYC), summing to 80 s.", "Gaussian-process model of a hybrid's correction to the bands, 4 runs: 1 to 2 s each on 4 vCPUs (AMD EPYC), summing to 6 s.", "HSE06+SOC single point with band energies, 3 runs (14 atoms, 3×3×3 k-mesh, light settings): from 76 s (bands at 12 k-points) to 94 s (bands at 18 k-points) on 16 vCPUs (AMD EPYC), summing to 4.3 min.", "BoltzTraP2, band interpolation and Boltzmann transport (14 atoms, 16 bands, 97 irreducible k-points): 9 s on 4 vCPUs (AMD EPYC).", "BoltzTraP2, band interpolation and search for valleys (14 atoms, 16 bands, 97 irreducible k-points): 3 s on 4 vCPUs (AMD EPYC).", "Together these used 91 vCPU-minutes."]}}